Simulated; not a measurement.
{"formula": "ErTi2Ga4", "space_group": "I4/mmm", "property": "plasma frequency and Fermi velocity", "method": {"name": "r²SCAN", "program": "Our DFT code and BoltzTraP2 26.3.1", "known_error": "In our tests on 28 metals, its plasma frequencies missed the measured ones by 13% in the median and were mostly too high, most of all in the magnets Fe and FeSn, at 1.7 and 2.6 times the measured."}, "notes": ["BoltzTraP2 interpolated the bands from 90 irreducible k-points. The sums over the Fermi surface are at 300 K, without spin–orbit coupling. The plasma frequency is Drude's, unscreened. All electrons are taken to have one mean free path λ, which isn't calculated. Correlations that make electrons heavier are left out.", "These are the figures of the magnetic order that is given, and can change much with that order.", "The remaining notes are on the crystal's structure and ground state.", "Er is calculated as trivalent, with its 4f electrons held in the core, so their moment and levels are left out. Its PAW file is pslibrary's, regenerated with an added f projector that was set by agreement with VASP.", "r²SCAN can give a metal moments that are too large, or that the real one lacks, and can choose the wrong order."], "values": {"plasma_frequency_eV": 2.75, "rms_fermi_velocity_1e5_m_per_s": 3.15, "resistivity_times_mean_free_path_1e-16_ohm_m2": 21.9, "lowest_plasma_frequency_eV": 2.63, "highest_plasma_frequency_eV": 2.98, "resistivity_times_mean_free_path_along_best_axis_1e-16_ohm_m2": 19.8, "resistivity_times_mean_free_path_along_worst_axis_1e-16_ohm_m2": 23.1}, "structure": {"cell": {"a": 6.647, "c": 5.529}, "sites": [["Er", "2a", 0, 0, 0], ["Ti", "4d", 0, 0.5, 0.25], ["Ga", "8h", 0.305, 0.305, 0]], "relaxed_in": "r²SCAN", "starting_structure": "a measured one from the Crystallography Open Database"}, "ground_state": {"method": "r²SCAN", "program": "our DFT code", "energy_above_hull_meV_per_atom": 7, "magnetic_order_without_4f_moments": "antiferromagnetic"}, "notes_on_the_results": {"notes": ["The plasma frequency is 2.63 eV in the ab plane and 2.98 along c, with a root mean square of 2.75. On their own k-mesh, these sums have 0.51 states per eV and atom at the Fermi level.", "The resistivity times λ is 23.1 × 10⁻¹⁶ Ω m² in the ab plane and 19.8 along c, with a harmonic mean of 21.9."]}, "run_times": {"this_property": ["Our DFT code, r²SCAN single point with band energies, 3 runs (14 atoms, 360 k-points, spin-polarised): from 21 s (bands at 42 k-points) to 43 s (bands at 320 k-points) on 16 vCPUs (AMD EPYC), summing to 92 s.", "BoltzTraP2, band interpolation and Boltzmann transport, 2 runs (14 atoms, 16 bands): 5 s (42 irreducible k-points) and 5 s (90 irreducible k-points) on 4 vCPUs (AMD EPYC).", "Together these used 25 vCPU-minutes."]}}